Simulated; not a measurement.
{"fragment": "SiCl2I", "formula": "SiCl2I", "face": "CoSi₂(111)", "about": "Part of a network of reactions for the thermal atomic layer deposition of CoSi2 on itself. The slab was cut from the crystal at rev-vdW-DF2's lattice (a = 5.349 Å), and is 10.7 Å thick, with its lowest 50% of atoms held and Si outermost. In rev-vdW-DF2 it had the lowest surface energy of 18 endings of 9 low-index faces that aren't polar, each in its smallest cell, at chemical potentials midway between those of the film's equilibria with its two neighbouring solids. In rev-vdW-DF2's tests of this slab with Cl, CO and an adatom, a finer k-mesh than the energies' moved an energy of adsorption by up to 0.02 eV (1.6%), a wider cell (where the site was the same) by 0.01 eV (1.2%), and more held layers by 0.09 eV (7.5%), where the percentages are of those energies' mean size.", "method": "Plane-wave PAW DFT. rev-vdW-DF2 made the structures and vibrations, from starts that learned potentials proposed, and r²SCAN+rVV10, optB88-vdW and RPBE are single points on those structures. optB88-vdW is close kin to rev-vdW-DF2, so their agreement shows little, and RPBE has no dispersion, so it binds large fragments too weakly. A star marks what is adsorbed. Each fragment is alone in its cell on a clean face, where a film that grows is crowded and rough. Energies are electronic, with no zero-point energy unless they say so. The slab is Co36Si72, with its lowest 54 atoms held, in a cell of 1.12 nm² by 27.5 Å, with a dipole correction. Its k-mesh is 2×2 shifted for structures and 3×3 shifted for energies, which are extrapolated from a Gaussian smearing of 0.2 eV. Each energy had a search for lower electronic states. rev-vdW-DF2's also tested for a magnet, and the other methods have spin only where it found one. Free molecules and solids were relaxed in rev-vdW-DF2 too, in cells and meshes of their own, and each method has one cutoff for them and the slab. Atoms count as bonded within 1.22 times the sum of their covalent radii plus 0.1 Å, and hollows of different stacking aren't told apart. Wavenumbers are with the slab held still, so by the reduced mass the stretch of a bond to one of its atoms is too low, by up to about half where that atom is much the lighter.", "search": "The learned potential PET-MAD relaxed 112 starts, which were made by docking it at random sites. It then tried 64 changes to the lowest. Another learned potential relaxed 144 more starts. DFT relaxed 5 of the proposed structures.", "known_errors": ["Against 9 binding energies of H, O and small molecules on Ru, Rh and Ir, derived from measurements, the mean absolute error was 0.33 eV (29% of the mean size) in rev-vdW-DF2, 0.49 (43%) in r²SCAN+rVV10, 0.33 (29%) in optB88-vdW and 0.29 (25%) in RPBE. In rev-vdW-DF2, all of them were too strong. RPBE's error is mostly that of NH₃ and two alkanes, which it binds too weakly or not at all. In rev-vdW-DF2, 7 differences between them of over 0.2 eV (0.61 on average) were 25% off, and 100% had the right sign. So rev-vdW-DF2 missed our pass mark (0.2 eV and 25%, with differences under 50% off and 85% right in sign). Trends between faces are barely tested. No measured case had a halogen, a precursor or a large ligand, or was on Mo or a compound.", "A random 75 early fragments were searched again, about three times as hard and from another seed. In rev-vdW-DF2 that found a state over 0.1 eV lower (3% of a mean formation energy) in 6 of them, by at most 0.8 eV. The larger ones among them had had about 50 to 65 starts on PET-MAD, where later ones have 112."], "first_starts_that_became_something_else_on_PET-MAD": {"SiCl2* + I*": 8, "SiCl* + Cl* + I*": 2, "SiClI* + Cl*": 2, "SiI* + 2 Cl*": 1}, "formation_energy_eV": {"reaction": "2 HCl(g) + SiH4(g) + HI(g) → SiCl2I* + 3.5 H2(g)", "rev-vdW-DF2": -3.46, "r²SCAN+rVV10": -3.64, "optB88-vdW": -3.52, "RPBE": -2.21, "range": "1.43 eV, 45% of their mean size (0.18 eV without RPBE)", "signs": "agree"}, "in_rev-vdW-DF2": {"bonded": "Si to 1 Co", "bonds_to_the_slab_Å": {"Si2–Co(s)": [2.28]}, "own_bonds_Å": {"Cl1–Si2": 2.1, "Si2–Cl3": 2.1, "Si2–I4": 2.53}, "bader_charge_e": -0.19, "bader_charges_e": {"Cl1": -0.73, "Si2": 1.69, "Cl3": -0.73, "I4": -0.41}, "work_function_eV": {"clean": 5.15, "with_it": 5.57}, "d_band_centre_of_the_bonded_atoms_when_clean_eV": -1.26, "largest_move_of_a_slab_atom_Å": 0.27, "wavenumbers_cm-1": "8 30 41 67 112 124 136 139 221 325 457 474", "poses_and_their_eV_above_it_on_the_structures_mesh": [["Si to 1 Co", 0.0], ["Si to 1 Si", 0.35]], "structure_Å": "Cl1 0.00 0.00 2.82; Si2 1.63 -0.94 1.87; Cl3 1.63 -2.82 2.82; I4 3.58 0.19 3.04; Co(s) 1.64 -0.94 -0.41"}, "run_times": ["a search for a fragment's poses with the learned potential PET-MAD (112 atoms): 658 s on 16 vCPUs (Intel Xeon).", "relaxations with a learned potential, and not DFT (112 atoms): 16 s on one shared H100.", "rev-vdW-DF2 relaxation of a slab, 6 runs (108 to 112 atoms): 32 to 833 s each on 16 vCPUs (AMD EPYC, Intel Xeon).", "rev-vdW-DF2 single point on a slab, with a search for lower electronic states, 3 runs (108 to 112 atoms): 19 to 268 s each on 16 vCPUs (AMD EPYC).", "r²SCAN+rVV10 single point on a slab, with a search for lower electronic states, 2 runs (108 to 112 atoms): 115 to 148 s each on 16 vCPUs (AMD EPYC).", "optB88-vdW single point on a slab, with a search for lower electronic states, 2 runs (108 to 112 atoms): 45 to 170 s each on 16 vCPUs (AMD EPYC, Intel Xeon).", "RPBE single point on a slab, with a search for lower electronic states, 2 runs (108 to 112 atoms): 34 to 41 s each on 16 vCPUs (AMD EPYC).", "rev-vdW-DF2 force constants of an adsorbate by finite differences in the DFT code (112 atoms): 1,061 s on 16 vCPUs (Intel Xeon)."]}